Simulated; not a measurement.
{"material": "amorphous C₄₈Si₃₉N₁₃ at 2.506 g/cm³", "nominal_atomic_percent": {"C": 48.0, "N": 13.0, "Si": 39.0}, "how_its_cells_were_made": "Learned potentials (NEPs) cooled 6 melts of about 100 atoms (starting temperature 3800 to 4200 K) at 8.4 to 9.3 K/ps, at the stated density. Of several coolings of each, the amorphous one of lowest energy was annealed by the learned potential PET-MAD. The amorphous ones were 6 from NEP89. VASP, in r²SCAN+rVV10 without spin, then relaxed each glass's atoms at 0 K. Springs hindered gas molecules from forming while it was hot. The density is an input. So fast a quench leaves far more dangling bonds than a real film has, and the composition may really crystallise or unmix.", "cell": "Number 6 of 6. One cell's values scatter about the glass's.", "atoms_in_the_cell": {"C": 49, "N": 14, "Si": 40}, "structure": {"method": "A learned potential's quench, last relaxed in r²SCAN+rVV10 by our DFT code.", "cubic_cell_side_angstrom": 10.813, "positions_angstrom": {"C": [[0.06, 8.35, 3.91], [2.47, 6.18, 10.01], [3.71, 8.96, 9.75], [10.62, 3.9, 3.32], [9.12, 8.65, 0.22], [8.83, 9.43, 1.64], [6.92, 2.66, 10.7], [0.92, 8.5, 6.62], [9.5, 3.22, 0.75], [0.95, 9.17, 7.94], [10.6, 0.17, 0.62], [1.71, 7.59, 5.98], [0.65, 2.03, 8.04], [10.43, 2.72, 7.58], [5.65, 3.36, 10.19], [8.76, 7.96, 5.9], [10.07, 5.74, 10.42], [0.61, 4.72, 2.49], [4.07, 8.86, 8.5], [7.0, 6.41, 0.14], [8.38, 3.21, 10.36], [6.33, 9.73, 5.94], [4.92, 3.09, 5.17], [4.11, 7.35, 1.7], [10.15, 0.11, 5.51], [4.3, 8.87, 7.19], [1.58, 8.87, 1.11], [8.51, 9.22, 9.64], [10.31, 4.17, 7.92], [9.15, 0.92, 2.7], [6.91, 10.52, 4.9], [5.49, 4.33, 5.19], [9.84, 0.96, 10.37], [8.16, 2.05, 5.47], [10.53, 5.12, 6.78], [7.55, 3.65, 2.9], [9.44, 2.21, 10.59], [4.64, 1.84, 5.17], [7.74, 8.48, 8.8], [0.62, 8.49, 9.09], [0.73, 5.24, 7.91], [4.81, 1.41, 8.05], [6.57, 6.39, 7.51], [9.52, 10.8, 1.75], [1.5, 5.79, 2.96], [7.97, 5.78, 7.98], [4.83, 3.73, 0.4], [8.48, 5.17, 4.96], [5.0, 9.92, 6.39]], "N": [[1.59, 3.49, 10.75], [3.19, 3.63, 8.64], [6.12, 10.5, 0.61], [4.3, 7.31, 4.66], [3.74, 5.86, 7.06], [3.33, 0.39, 0.85], [4.7, 10.04, 3.15], [5.56, 1.53, 2.51], [8.88, 6.64, 2.31], [1.56, 10.76, 3.23], [5.06, 0.72, 9.26], [6.31, 6.24, 3.04], [2.22, 0.43, 6.2], [2.33, 0.79, 9.22]], "Si": [[4.9, 3.26, 8.44], [7.28, 8.34, 6.92], [8.54, 0.56, 4.46], [3.61, 10.8, 9.99], [7.51, 3.59, 4.82], [7.01, 6.87, 9.23], [3.52, 7.38, 6.24], [6.96, 9.25, 1.42], [5.97, 7.06, 1.51], [7.87, 5.52, 3.22], [3.0, 7.79, 0.22], [8.95, 6.18, 6.46], [9.27, 1.43, 6.8], [3.89, 8.43, 3.3], [10.36, 4.83, 4.92], [0.84, 6.69, 4.45], [6.62, 0.82, 10.11], [10.22, 8.98, 5.58], [0.17, 4.35, 0.63], [4.01, 0.7, 6.5], [4.9, 5.77, 3.93], [1.93, 2.56, 9.28], [8.7, 0.21, 9.09], [6.22, 2.97, 1.69], [2.61, 5.25, 8.25], [4.81, 0.2, 1.7], [8.79, 6.76, 0.54], [1.11, 0.33, 4.86], [9.26, 2.83, 2.55], [0.63, 6.52, 9.37], [1.57, 8.91, 3.0], [5.52, 0.59, 3.99], [0.13, 9.18, 10.79], [3.04, 4.57, 0.27], [5.33, 5.1, 7.02], [9.29, 8.14, 3.04], [1.66, 0.01, 1.42], [3.18, 5.67, 2.31], [1.37, 0.3, 7.83], [8.95, 4.69, 9.17]]}}, "density": {"method": "It's an input.", "g_per_cm3": 2.51}, "pressure": {"method": "The static pressure at that density, in r²SCAN+rVV10 by our DFT code.", "known_error": "It was within 1.5 GPa of VASP's in 19 films. It depends on the quench, and isn't a prediction of a deposited film's stress.", "gpa": -7.5}, "thermal_conductivity": {"method": "Calculated by the harmonic theory of Allen and Feldman, in r²SCAN+rVV10 without spin, by our plane-wave PAW DFT code. That relaxed the cell's atoms again at its volume, to 0.003 eV/Å, and found its force constants by perturbation theory, at 500 eV and the k-point (¼, ¼, ¼). They were interpolated to 4×4×4 wavevectors. The long-ranged forces of the Born charges are left out in this cell, where the filled and empty levels at that k-point, which may be a defect's, lie within 0.5 eV, and the levels there are smeared by 0.05 eV. A mode's diffusivity sums its couplings to the others by the heat flux, and we gave that sum's delta function a Gaussian's standard deviation of 1.7 meV, which is four spacings of the lower half of the modes. The modes have Bose–Einstein statistics, and the structure is frozen at every temperature. Anharmonicity, the long free paths of sound waves, any electrons' heat and a film's interfaces are left out.", "known_error": "It failed its check, and can read far too low. For 17 films of silicon nitride, silicon and carbon at room temperature, it gave a median 0.7 of the measured value, and 0.4 to 1.0 for eight in ten. It told them apart no better than one constant does. Hydrogenated silicon came out at a third of the measured value, and a bulk diamond-like carbon at under a tenth. Three carbon films read 0.8 to 1.5 at room temperature, and 0.4 to 0.9 at 100 K.", "cautions": ["Some of these results are doubtful; see the notes after them."], "at_300_k_w_per_m_k": 1.2, "along_x_y_and_z_at_300_k_w_per_m_k": [1.12, 1.12, 1.36], "by_temperature_w_per_m_k": {"100 K": 0.491, "150 K": 0.773, "200 K": 0.972, "250 K": 1.11, "300 K": 1.2, "400 K": 1.31, "500 K": 1.37, "600 K": 1.41}, "notes_on_the_results": {"cautions": ["In this cell, halving or doubling the Gaussian changes the value at 100 K by 21%."]}}, "run_times": ["r²SCAN+rVV10 relaxation, perturbation theory and Allen–Feldman sums in our DFT code (103 atoms): 553 s on 16 vCPUs (AMD EPYC)."]}